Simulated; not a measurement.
{"formula": "TaV2W2Si10", "space_group": "I4/mmm", "property": "optical response and colour of a metal", "method": {"name": "r²SCAN", "program": "dft", "known_error": "In our tests on 21 metals, its reflectance near 633 nm missed the measured one by 4 percentage points in the median, but by 19 to 28 in copper, TiN and AuAl₂, and in an earlier test by 38 in VN."}, "notes": ["The spectrum is that of independent particles, without local fields or spin–orbit coupling. The free electrons' damping isn't calculated, but taken as 0.1 eV. The transitions between bands are smeared by 0.1 eV, and their lifetimes, which would smooth peaks and dips, are left out.", "A reflectance is a flat surface's at normal incidence, and the colour is that of its mirror reflection in daylight. They and ε are means over polarisations. The film is free-standing and has that mean ε, and the sunlight is AM1.5G. The sphere is far smaller than the wavelength, and a value for a range is a mean over photon energy.", "The lowest plasmon is taken as the first energy at which ε₁ rises through zero with an ε₂ under 2, or under 5 if that zero is sharp. The strongest peak of energy loss can lie far higher. Over 8 eV ε₁ often grazes zero, so the plasmon can be many eV wide, and another zero could have counted. Its energy hasn't been tested against measurement."], "values": {"unscreened_plasma_energy_of_free_electrons_eV": 3.55, "least_unscreened_plasma_energy_over_polarisations_eV": 2.01, "polarisation_of_plasmon_and_onset": "across c", "lowest_plasmon_eV": 21.35, "interband_onset_eV": null, "reflectance_percent": {"450 nm": 46, "550 nm": 46, "633 nm": 45, "650 nm": 44}, "permittivity_at_633_nm": {"ε1": 19, "ε2": 15}, "interband_ε2": {"0.5 eV": 49, "0.75 eV": 33, "1 eV": 18, "1.25 eV": 13, "1.5 eV": 9.9, "2 eV": 16, "3 eV": 17, "5 eV": 24}, "colour_CIELAB": {"L*": 73, "a*": 0, "b*": 0, "C*": 0}, "sunlight_absorbed_by_an_opaque_piece_percent": 53, "daylight_through_a_10_nm_film_percent": 24, "width_of_hyperbolic_range_eV": 0.0, "absorption_of_a_small_sphere_in_water_um2_per_um3": {"400 to 700 nm": 6.5, "700 to 1350 nm": 6.1}, "mean_interband_ε2_from_800_to_2500_nm": 23}, "structure": {"cell": {"a": 3.186, "c": 39.288}, "sites": [["Ta", "2a", 0, 0, 0], ["V", "4e", 0, 0, 0.3986], ["W", "4e", 0, 0, 0.2002], ["Si", "4e", 0, 0, 0.0695], ["Si", "4e", 0, 0, 0.1327], ["Si", "4e", 0, 0, 0.2669], ["Si", "4e", 0, 0, 0.3339], ["Si", "4e", 0, 0, 0.4635]], "relaxed_in": "r²SCAN", "starting_structure": "a calculated one, made by putting other elements into a structure from the Materials Project or the Crystallography Open Database and relaxing it with the learned potential PET-OMat"}, "ground_state": {"method": "r²SCAN", "program": "dft", "energy_above_hull_meV_per_atom": 46, "magnetic_order": "none"}, "notes_on_the_results": {"notes": ["The free electrons' plasma energy is 3.55 eV (4.1 across c and 2.0 along c). The plasmon is given for light polarised across c, where the crystal conducts best. That polarisation's ε₁ first rises through zero at 1.17 eV, but with an ε₂ of 12 that is too damped to count as a plasmon. The lowest zero that is sharp, or has little loss, is the plasmon at 21.35 eV.", "Up to 8 eV, the mean ε₂ of the transitions between bands has local peaks of 54 at 0.4 eV and 24 at 5.0 eV. For light polarised across c, the ε₂ of the transitions between bands is already over 1 at 0.3 eV, the lowest energy that is looked at, so no onset is given. A clear window, in which it stays under 1 just above the plasmon, is looked for only where the plasmon lies under 5 eV.", "At 633 nm, by axis, ε is 16 + 11i across c and 27 + 22i along c. Depending on the polarisation, it reflects 41% across c and 53% along c, a contrast of 11 points by the unrounded values.", "Between 0.5 and 5 eV, a small sphere of it in water absorbs with its most prominent peak at 1.24 eV, where its cross-section for each volume is 8.0 μm² per μm³ and ε is 2.2 + 11i for the polarisation that absorbs most. By 5 eV that cross-section has risen further, to 21. The sphere's plasmon needs ε₁ near −3.5 and a small ε₂.", "From 0.74 eV to 1.16 eV, ε₁ is negative for one polarisation and positive for another, and that is the widest of several such stretches. But to count as hyperbolic it has to be larger in size than ε₂ in both, and no such range is 0.05 eV wide. Within that stretch it comes nearest at 1.03 eV, where ε is −4.5 + 16i across c and 7.2 + 25i along c."]}, "run_times": {"this_property": ["r²SCAN single point with independent-particle optics (15 atoms, 400 k-points, 100-point k-mesh for the optics, 143 bands, k·p interpolation between the k-points): 93 s on 4 vCPUs (AMD EPYC)."]}}